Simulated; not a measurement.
{"formula": "ScVPt2Sn2", "space_group": "Pmn2_1", "property": "magnetic ground state among collinear orders", "method": {"name": "r²SCAN", "program": "dft", "known_error": "On insulators without a U in our tests, it told rightly whether a magnet has a net moment or is an antiferromagnet in 124 of 135, missed measured ordered moments by 0.4 μB on average, and gave an order to 9 of 22 that really have none. Its competing phases and elements may have used one too. Put on one zero, their energies agreed within 0.13 meV per atom in nine of ten, but about one magnetic run in fifty ended in another state."}, "notes": ["The moments are spins alone, and a site's is that within a sphere whose radius is about 0.4 of its atom's shortest bond.", "The values with spin–orbit coupling rest on a further run, with no atom moved and the spins started along c. All the others leave it out.", "In an intermetallic compound, boride, carbide or silicide of a transition metal, the gap in r²SCAN can be too wide as well as too narrow."], "caution": "Some of these results are doubtful; see the notes after them.", "structure": {"cell": {"a": 4.424, "b": 8.802, "c": 6.247}, "sites": [["Sc", "2a", 0, 0.1239, 0], ["V", "2a", 0, 0.625, 0.0097], ["Pt", "2a", 0, 0.3842, 0.2646], ["Pt", "2a", 0, 0.8624, 0.2436], ["Sn", "2a", 0, 0.1262, 0.4949], ["Sn", "2a", 0, 0.624, 0.5198]], "relaxed_in": "r²SCAN", "starting_structure": "a calculated one from the Open Quantum Materials Database"}, "values": {"magnetic_order": "antiferromagnetic", "kind_of_order_is_decided_in_this_method": true, "net_moment_μB_per_formula_unit": 0.0, "site_moments_μB": {"V": [1.45, -1.45]}, "with_spin_orbit": {"sizes_of_spin_moments_μB": {"V": 1.42}}, "without_it_on_the_same_k_points": {"sizes_of_spin_moments_μB": {"V": 1.45}}, "list_of_orders": [{"order": "the ground state's order (spins opposed in half of the V–V pairs at 4.39 Å, all at 4.41 Å, all at 6.23 Å and half at 7.62 Å)", "energy_meV_per_magnetic_atom": -30}, {"order": "spins opposed in half of the V–V pairs at 4.39 Å, all at 4.41 Å, none at 6.23 Å and half at 7.62 Å (1.0 μB on V)", "energy_meV_per_magnetic_atom": -16.5}, {"order": "spins opposed in all of the V–V pairs at 4.39 Å, none at 4.41 Å, none at 6.23 Å and all at 7.62 Å (0.9 μB on V)", "energy_meV_per_magnetic_atom": -6.5}, {"order": "spins opposed in all of the V–V pairs at 4.39 Å, none at 4.41 Å, none at 6.23 Å and none at 7.62 Å (0.6 μB on V)", "energy_meV_per_magnetic_atom": -0.6}, {"order": "no moments", "energy_meV_per_magnetic_atom": 0}]}, "ground_state": {"method": "r²SCAN", "program": "dft", "energy_above_hull_meV_per_atom": 0}, "notes_on_the_results": {"notes": ["By their coarse meshes of k-points, the list's energies can be several meV off.", "Spins are opposed in 2/3 of the V–V pairs at 4.42 Å and in all at 6.25 Å. The spins form alternating (101) layers, 3.6 Å apart.", "This is the lowest state found from ten collinear starts. The list's distances and energies, per V, are from rougher runs with fewer k-points, on the structure relaxed from parallel spins. With the two compared states relaxed and with the full k-points, this state lies 45 meV per V below the state without moments. In the list, the states at −6.5 and −0.6 are metals.", "In its magnetic order, a distortion shifts atoms by up to 0.01 Å, which is averaged out in the structure that is given.", "The ground state's band edges weren't searched for again with spin–orbit coupling, so its gap with that may be too wide."]}}